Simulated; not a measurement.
{"formula": "MgV3O4F4", "space_group": "Pm", "property": "band gap and magnetic moments under pressure", "method": {"name": "r²SCAN+U (U = 1 eV on V), from cells of slightly less and more volume with the shape and atoms relaxed, at 0 K", "program": "dft", "known_error": "In our tests of r²SCAN on nine mostly stiff crystals without moments, the gap's dE/d ln V was on average 1.0 eV from the measured one and its dE/dP 7 meV per GPa, though a soft crystal's error per GPa can be many times that, and those tests say nothing of a magnet's slopes."}, "notes": ["The remaining notes are on the crystal's structure and ground state.", "In our tests on oxides, the gap in r²SCAN with a U missed measured ones by 0.5 eV on average, and was about as often too wide as too narrow.", "r²SCAN+U can choose the wrong magnetic order, or give one to a crystal that really has none."], "caution": "Some of these results are doubtful; see the notes after them.", "structure": {"cell": {"a": 4.742, "b": 3.071, "c": 9.596, "beta": 90.17}, "sites": [["Mg", "1a", 0, 0, 0], ["V", "1a", 0.4614, 0, 0.496], ["V", "1b", 0.5051, 0.5, 0.7494], ["V", "1b", 0.9668, 0.5, 0.293], ["O", "1a", 0.1712, 0, 0.3628], ["O", "1a", 0.6814, 0, 0.6602], ["O", "1b", 0.2785, 0.5, 0.5923], ["O", "1b", 0.6573, 0.5, 0.4101], ["F", "1a", 0.3055, 0, 0.862], ["F", "1a", 0.7764, 0, 0.1754], ["F", "1b", 0.173, 0.5, 0.1025], ["F", "1b", 0.7981, 0.5, 0.9111]], "relaxed_in": "r²SCAN+U (U = 1 eV on V)", "starting_structure": "a calculated one from the Materials Project"}, "values": {"gap_slope_with_pressure_meV_per_GPa": null, "gap_slope_with_log_volume_eV": null, "least_direct_gap_slope_with_log_volume_eV": 1.04, "log_moment_slope_with_log_volume": 0.13, "hydrostatic_bulk_modulus_GPa": 74.0}, "ground_state": {"method": "r²SCAN+U", "program": "dft", "energy_above_hull_meV_per_atom": 87, "band_gap_eV": 0.62, "magnetic_order": "ferromagnetic", "kind_of_order_is_decided_in_this_method": false}, "notes_on_the_results": {"notes": ["With 2% less and more volume (steps of 0.02 in ln V), and the shape and atoms relaxed, in the same magnetic order, the pressure changes by +1.51 and −1.45 GPa, which is a bulk modulus of 74.0 GPa. Each 1% of volume changes a by 0.82%, b by 0.15% and c by 0.03%, and the angles too.", "The r²SCAN+U gap changes by −47 meV when squeezed and by +38 meV when stretched. Those make no single slope. The squeezed side alone gives a dE/d ln V of 2.34 eV and the stretched side 1.88, and neither counts as a result.", "The least direct gap changes by −19 meV when squeezed and by +23 meV when stretched, so its dE/d ln V is 1.04 eV and its dE/dP is −14.0 meV per GPa.", "The integral of the spin density's size, which is 0.46 μB per atom, changes by −0.24% when squeezed and by +0.28% when stretched, so d ln m/d ln V is 0.13. The net moment doesn't change.", "Its elastic constants didn't settle whether the structure is mechanically stable, and these results are for it with its symmetry kept.", "The remaining notes are on the crystal's structure and ground state.", "The magnetic order is undecided, since the lowest states are too close to rank with confidence."]}, "run_times": {"this_property": ["r²SCAN+U relaxation in a fixed cell, 7 runs (12 atoms, 270 k-points, spin-polarised): from 25 s (2 steps) to 90 s (7 steps) on 16 vCPUs, summing to 6.1 min.", "r²SCAN+U single point with band energies, 3 runs (12 atoms, 270 k-points, spin-polarised): from 16 s (bands at 73 k-points) to 37 s (bands at 61 k-points) on 16 vCPUs, summing to 80 s.", "Together these used 2.0 vCPU-hours."]}}